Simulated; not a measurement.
{"material": "anatase TiO₂ with 1 Ca for Ti and 2 Ta for Ti in 16 formula units, in the lowest arrangement found, stress-free", "wanted": "its permittivity, soft modes and gap, as a capacitor's dielectric", "series": ["anatase TiO₂ with 1 Ca for Ti in 16 formula units, made neutral, in the lowest arrangement found, stress-free: what makes it neutral changes", "anatase TiO₂ with 1 M for Ti and 2 Ta for Ti in 16 formula units, in the lowest arrangement found, stress-free: M changes", "anatase TiO₂ with 1 Ca for Ti and 2 M for Ti in 16 formula units, in the lowest arrangement found, stress-free: M changes", "anatase TiO₂ with n times 1 Ca for Ti and 2 Ta for Ti, in the lowest arrangement found, stress-free: the share changes"], "method": "Plane-wave PAW DFT in VASP 6.6.1 (a patched build, r10), at 0 K and without spin, in a neutral periodic cell, Ti₁₃CaTa₂O₃₂. It has a cutoff of 600 eV, mostly the GW potentials, a correction for Pulay stress, and 4 k-points, moved a quarter of a step off Γ. The learned potential PET-MAD relaxed all 23 distinct arrangements of the added and missing atoms. It then searched for distortions from 197 shaken starts, and PBEsol relaxed its lowest 7 minima and went on from the lowest. The arrangements had two searches, of which the second and longer favoured symmetric ones, and replaced the first only if PBEsol put it 3 meV per formula unit lower. As the cell repeats, its added Ca and Ta atoms form endless rows of sites under 4 Å apart. Each functional relaxed the atoms and the lattice itself, and went on downhill wherever a vibration at Γ was unstable, alone or with a strain, whose stiffness was taken from the learned potential. So only distortions with this cell's period were tried. Force constants are by central differences: along all 141 directions in PBEsol, and along the soft and polar ones (27 in r²SCAN+rVV10 and 34 in the LDA) in the others, with PBEsol's between the rest. Optical permittivities and Born charges are by perturbation theory, which VASP doesn't have for meta-GGAs. So each permittivity that is labelled r²SCAN+rVV10 has that functional's structure and forces, but PBEsol's optical part and Born charges on that structure. For fields of 1 MV/cm, the atoms are relaxed at fixed strain under the field's forces on their zero-field Born charges, with the symmetry that the field leaves. Gaps are on a finer mesh through Γ. A hybrid's is for the r²SCAN+rVV10 structure, as PBEsol's gap there plus the hybrid's change from it on a coarse mesh. The dielectric-dependent hybrid is PBE0 with its share of exact exchange set to 1 over PBEsol's mean optical permittivity there.", "definitions": "Permittivities are relative and at fixed strain, for one domain with classical ions at 0 K, and have no part from moving walls, hopping defects or carriers. a, b and c are the conventional axes of the ideal anatase structure, as this cell deforms them. Where it shears them, values along a, b and c are along the three perpendicular directions that lie nearest to them. A mean is a third of the trace. A numerical range is for every force constant being 0.1 eV/Å² stiffer or softer, and a permittivity is given as over a value where a direction that carries a dipole is too flat to resolve. The permittivity between two fields is the change in electric displacement over the change in field, each applied to the relaxed cell. An axis's soft mode is the lowest transverse vibration that gives at least a tenth of the ions' permittivity along it, or else the one that gives most. Where several give about a tenth, a slight change in the forces can change which that is. A negative frequency is an imaginary one. A polar distortion is one that allows a polarisation which the ions on their ideal sites wouldn't, and may be only a dopant's off-centring. Shifts are from the nearest ideal sites, less the anions' mean shift. Their polarisation has no part from the electrons, and includes that of the atoms that move around a dopant or vacancy, which isn't ferroelectricity. Space groups hold within 0.012 Å, and coordinations are Hoppe's effective ones. A cell's framework is the bonds of the cations on Ti's sites, up to 1.3 times each one's mean length. The cell counts as its phase while it keeps most of the ideal framework's bonds, gains few others, and keeps roughly its shape, so it may be tilted, distorted, or rebuilt around a dopant.", "known_errors": ["Against measurements, where the first method is judged by marks that were set beforehand. In these checks alone, a cell with any polar distortion counts as having a 1/ε of 0, since none of the measured crystals is ferroelectric.", "1/ε of rutile, anatase, SnO₂ and GeO₂ at room temperature, in r²SCAN+rVV10, PBEsol and the LDA: 7 values are off by a mean 27%, 31% and 21%, or with signs −23%, −31% and −19% (mark 20%). That misses.", "1/ε of rutile, titanates and BaZrO₃ under 50 K, in r²SCAN+rVV10, PBEsol and the LDA: 6 values are off by a mean 32%, 49% and 31%, or with signs −27%, −49% and −2.7% (mark 20%). That misses.", "1/ε between undoped oxides or their axes, in r²SCAN+rVV10, PBEsol and the LDA: 20 changes are off by 23%, 24% and 26% of their mean size (mark 50%); the sign is right in 20, 20 and 20 of 20 (mark 80%). That passes. Scored again afterwards, with each polar cell's own permittivity: 20 changes are off by 24%, 26% and 26% of their mean size; the sign is right in 20, 19 and 20 of 20.", "1/ε with doping or alloying, in rutile, perovskites and MgO, where Al in rutile has only a sign, in r²SCAN+rVV10, PBEsol and the LDA: 7 changes are off by 132%, 122% and 136% of their mean size (mark 50%); the sign is right in 8, 5 and 7 of 10 (mark 80%). That misses. Scored again afterwards, with each polar cell's own permittivity: 7 changes are off by 62%, 72% and 63% of their mean size; the sign is right in 8, 6 and 7 of 10.", "SrTiO₃'s permittivity between ±1 MV/cm at room temperature, from a fit that is probably extrapolated, and which of two directions in rutile a field lowers more, in r²SCAN+rVV10, PBEsol and the LDA: 1 value is off by 39%, 54% and 17%, or with signs 39%, 54% and 17% (mark 30%); the sign is right in 1, 1 and 1 of 1 (mark 100%). That misses.", "Undoped oxides' soft modes at room temperature, in r²SCAN+rVV10, PBEsol and the LDA: 11 values are off by a mean 17%, 27% and 15%, or with signs −14%, −27% and −9% (mark 15%). That misses.", "Undoped oxides' lattice constants at room temperature, in r²SCAN+rVV10, PBEsol and the LDA: 12 values are off by a mean 0.2%, 0.3% and 1.2%, or with signs −0.2%, −0.3% and −1.2% (mark 0.5%). That passes.", "Undoped oxides' optical permittivity, which for the first method is PBEsol's on its structure, in r²SCAN+rVV10, PBEsol and the LDA: 7 values are off by a mean 15%, 16% and 15%, or with signs 15%, 16% and 15% (mark 10%). That misses.", "Undoped oxides' gaps, mostly optical ones, in HSE06, the dielectric-dependent hybrid, r²SCAN+rVV10, PBEsol and the LDA: 18 values are off by a mean 8%, 6%, 29%, 42% and 40%, or with signs −2.6%, 3.0%, −29%, −42% and −40% (mark 10%); 11 changes are off by 38%, 20%, 38%, 48% and 43% of their mean size (mark 50%); the sign is right in 10, 11, 10, 9 and 10 of 11 (mark 80%). That passes.", "A ferroelectric cell's permittivity is that of one frozen domain. So a dopant or strain that makes it more polar can lower it here, and yet raise it at room temperature, by bringing the Curie point nearer. No such permittivity has a check against measurements.", "A finer k-mesh moved a soft mode's force constant by up to 0.1 eV/Å² in rutile, anatase and SrTiO₃, which is about 3% of a permittivity of 100, and 30% of one of 1,000. Equivalent axes can differ by as much. Four cases were repeated whole on finer meshes, which moved their gaps by under 1%.", "In the first 63 repeats in Quantum ESPRESSO, with other potentials, PBEsol's 1/ε differed by a median 3%. Soft crystals differed more: KTaO₃'s permittivity was about 330 here and 2,500 there, and BaO's 109 and 75.", "A doped cell is one arrangement, and not an average over them. So the arrangement, and the cell's shape, can decide the sign of a change, and of a trend with the share.", "The learned potential slightly favours polar forms. Of the first 135 cells that were searched again from another seed, two ended lower, by 1 and 4 meV per formula unit. "], "doubts": ["Some of these results are doubtful; see the notes after them."], "static_permittivity_along_a_b_c": {"r²SCAN+rVV10": [59.8, 59.4, 28.7], "PBEsol": [64.8, 58.0, 26.7], "LDA": [84.5, 53.2, 25.2]}, "mean_static_permittivity": {"r²SCAN+rVV10": 49.3, "PBEsol": 49.8, "LDA": 54.3}, "principal_static_permittivities": {"r²SCAN+rVV10": [27.5, 57.7, 62.6], "PBEsol": [26.0, 57.7, 65.8], "LDA": [24.9, 53.2, 84.9]}, "optical_permittivity_along_a_b_c": {"PBEsol on the r²SCAN+rVV10 structure": [6.33, 6.36, 5.79], "PBEsol": [6.29, 6.35, 5.75], "LDA": [6.43, 6.39, 5.83]}, "along a (the most polarisable axis in PBEsol)": {"static_permittivity's_numerical_range": {"r²SCAN+rVV10": [58.6, 61.1], "PBEsol": [63.3, 66.5], "LDA": [76.4, 102]}, "permittivity_between_fields_of_±1_MV_per_cm": {"r²SCAN+rVV10": 82.3, "PBEsol": 86.8, "LDA": 68.2}, "polarisation_gained_in_each_field_uC_per_cm2": {"r²SCAN+rVV10": [4.96, 9.43], "PBEsol": [5.37, 9.82], "LDA": [5.16, 6.75]}, "energy_stored_in_each_field_J_per_cm3": {"r²SCAN+rVV10": [2.45, 2.93], "PBEsol": [2.64, 2.92], "LDA": [2.4, 2.81]}}, "soft_mode_along_a_b_c_per_cm": {"r²SCAN+rVV10": [212, 150, 307], "PBEsol": [200, 141, 295], "LDA": [39, 151, 306]}, "its_share_of_the_ions'_permittivity": {"r²SCAN+rVV10": [0.16, 0.2, 0.19], "PBEsol": [0.1, 0.1, 0.13], "LDA": [0.25, 0.12, 0.1]}, "the_cell's_lowest_and_highest_optical_vibration_per_cm": {"PBEsol": [52, 921]}, "gap_eV": {"r²SCAN+rVV10": 2.51, "PBEsol": 2.1, "LDA": 2.11, "HSE06": 3.65, "dielectric-dependent hybrid": 3.58}, "dielectric-dependent_hybrid's_share_of_exact_exchange": 0.162, "space_group": {"r²SCAN+rVV10": "P1, with a polar distortion", "PBEsol": "P1, with a polar distortion", "LDA": "P1, with a polar distortion"}, "a_b_c_A": {"r²SCAN+rVV10": [3.817, 3.804, 9.757], "PBEsol": [3.812, 3.789, 9.834], "LDA": [3.775, 3.776, 9.684]}, "angles_deg": {"r²SCAN+rVV10": [90.2, 89.8, 90.0], "PBEsol": [90.2, 89.9, 90.0], "LDA": [90.2, 89.8, 90.1]}, "volume_per_formula_unit_A3": {"r²SCAN+rVV10": 35.41, "PBEsol": 35.51, "LDA": 34.51}, "mean_polar_shift_of_Ti_along_a_b_c_A": {"r²SCAN+rVV10": [0.008, 0.0, -0.001], "PBEsol": [0.008, 0.002, -0.015], "LDA": [0.004, 0.004, 0.005]}, "polarisation_of_the_ions'_shifts_by_formal_charges_uC_per_cm2": {"r²SCAN+rVV10": 1.6, "PBEsol": 2.7, "LDA": 1.6}, "what_explains_them_in_r²SCAN+rVV10": {"by_element": {"Ti": {"mean_bond_A": 1.948, "shortest_bond_A": 1.814, "coordination": 5.8, "largest_shift_A": 0.17, "mean_PBEsol_born_charge_along_a_b_c_e": [6.43, 6.32, 5.51]}, "Ca": {"mean_bond_A": 2.18, "shortest_bond_A": 2.111, "coordination": 5.7, "largest_shift_A": 0.06, "mean_PBEsol_born_charge_along_a_b_c_e": [2.75, 2.69, 2.64]}, "Ta": {"mean_bond_A": 1.962, "shortest_bond_A": 1.882, "coordination": 5.8, "largest_shift_A": 0.11, "mean_PBEsol_born_charge_along_a_b_c_e": [6.45, 7.83, 6.61]}, "O": {"largest_shift_A": 0.32, "mean_PBEsol_born_charge_along_a_b_c_e": [-3.1, -3.14, -2.74]}}, "framework's_bonds": {"ideal": 96, "lost": 0, "new": 0}, "valence_edge": {"over_the_mean_potential_at_the_oxygen_cores_eV": 122.35, "elements'_shares": {"O": 0.97}}, "conduction_edge": {"over_the_mean_potential_at_the_oxygen_cores_eV": 124.86, "elements'_shares": {"Ti": 0.94}}}, "changes": {"from": "anatase TiO₂, stress-free", "1000 over the mean static permittivity": {"r²SCAN+rVV10": -0.7, "PBEsol": 0.8, "LDA": -4.0, "methods_agree_on_the_sign": "no"}, "the permittivity between fields of ±1 MV/cm along the most polarisable axis": {"r²SCAN+rVV10": 25.0, "PBEsol": 24.2, "LDA": 15.1, "methods_agree_on_the_sign": "yes"}, "the gap, in eV": {"r²SCAN+rVV10": -0.04, "PBEsol": -0.04, "LDA": 0.0, "HSE06": -0.04, "dielectric-dependent hybrid": 0.08, "methods_agree_on_the_sign": "no"}}, "r²SCAN+rVV10_structure": {"cell_A": [[7.633, -0.002, 0.01], [-0.002, 7.608, -0.011], [0.013, -0.013, 9.757]], "fractional_positions": {"Ti": "0.9988 0.9989 0.9988; 0.2497 0.2499 0.4955; 0.9992 0.2466 0.2492; 0.2493 0.0108 0.7575; 0.9935 0.4956 0.0074; 0.0153 0.7517 0.2377; 0.4955 0.9991 0.9985; 0.7499 0.2494 0.4979; 0.5019 0.2469 0.2495; 0.7495 0.0021 0.7575; 0.5016 0.4952 0.0071; 0.5061 0.7522 0.2378; 0.7496 0.4971 0.7547", "Ca": "0.2503 0.7561 0.4973", "Ta": "0.2494 0.5077 0.7596; 0.7502 0.7498 0.4914", "O": "0.0006 0.0035 0.2033; 0.2511 0.2512 0.7408; 0.9967 0.2497 0.4531; 0.2490 0.9992 0.9647; 0.2489 0.0272 0.5617; 0.9981 0.2486 0.0429; 0.2500 0.2514 0.2954; 0.9971 0.0013 0.7970; 0.9952 0.4968 0.2032; 0.2497 0.7548 0.7316; 0.9857 0.7369 0.4339; 0.2492 0.5002 0.9678; 0.2478 0.4794 0.5606; 0.9917 0.7495 0.0361; 0.2513 0.7527 0.2595; 0.9950 0.5011 0.7983; 0.4996 0.0033 0.2037; 0.7493 0.2495 0.7053; 0.5024 0.2509 0.4533; 0.7490 0.0047 0.9558; 0.7489 0.9999 0.5430; 0.4994 0.2485 0.0430; 0.7499 0.2483 0.2933; 0.5018 0.0002 0.7971; 0.5055 0.4969 0.2031; 0.7507 0.7498 0.7039; 0.5148 0.7339 0.4358; 0.7488 0.4919 0.9574; 0.7508 0.4971 0.5465; 0.5086 0.7495 0.0365; 0.7496 0.7607 0.2770; 0.5039 0.5022 0.7980"}}, "notes_on_the_results": {"doubts": ["In r²SCAN+rVV10 and PBEsol a field of 1 MV/cm seems to switch the cell to another polarisation or form, which may even lie slightly lower, so the permittivity between the fields includes that jump, and may not be reversible.", "In r²SCAN+rVV10, PBEsol and the LDA the cell is polar, so its permittivity may be a frozen ferroelectric's, and far from that at room temperature."]}, "run_times": ["a search with the learned potential PET-MAD (48 atoms): 406 s on 16 vCPUs (AMD EPYC).", "a search with the learned potential PET-MAD (48 atoms): 528 s on 32 vCPUs (AMD EPYC).", "PBEsol relaxation in VASP, 8 runs (48 atoms): 284 to 872 s each on 32 vCPUs (AMD EPYC, Intel Xeon).", "PBEsol forces on displaced atoms in VASP, 11 runs (48 atoms): 1,647 to 3,153 s each on 32 vCPUs (AMD EPYC, Intel Xeon).", "r²SCAN+rVV10 relaxation in VASP, 2 runs (48 atoms): 1,361 to 1,536 s each on 32 vCPUs (AMD EPYC, Intel Xeon).", "PBEsol permittivity and Born charges by perturbation theory in VASP, 2 runs (48 atoms): 2,084 to 2,496 s each on 32 vCPUs (Intel Xeon).", "r²SCAN+rVV10 forces on displaced atoms in VASP, 8 runs (48 atoms): 835 to 2,422 s each on 32 vCPUs (AMD EPYC, Intel Xeon).", "r²SCAN+rVV10 relaxation under constant forces in VASP, 6 runs (48 atoms): 779 to 1,871 s each on 32 vCPUs (AMD EPYC, Intel Xeon).", "r²SCAN+rVV10 levels on a fine mesh in VASP (48 atoms): 1,711 s on 32 vCPUs (AMD EPYC).", "PBEsol relaxation under constant forces in VASP, 2 runs (48 atoms): 286 to 1,099 s each on 32 vCPUs (AMD EPYC, Intel Xeon).", "PBEsol levels on a fine mesh in VASP, 2 runs (48 atoms): 580 to 1,157 s each on 32 vCPUs (AMD EPYC, Intel Xeon).", "LDA relaxation in VASP, 2 runs (48 atoms): 658 to 1,215 s each on 32 vCPUs (AMD EPYC).", "LDA forces on displaced atoms in VASP, 4 runs (48 atoms): 1,129 to 1,738 s each on 32 vCPUs (AMD EPYC, Intel Xeon).", "LDA permittivity and Born charges by perturbation theory in VASP (48 atoms): 1,451 s on 32 vCPUs (AMD EPYC).", "LDA relaxation under constant forces in VASP, 2 runs (48 atoms): 602 to 691 s each on 32 vCPUs (AMD EPYC).", "LDA levels on a fine mesh in VASP (48 atoms): 751 s on 32 vCPUs (Intel Xeon).", "HSE06 single point in VASP (48 atoms): 3,664 s on 32 vCPUs (AMD EPYC).", "dielectric-dependent hybrid single point in VASP (48 atoms): 2,231 s on 32 vCPUs (AMD EPYC)."]}